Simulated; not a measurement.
{"formula": "Ba2RhIr3O12", "space_group": "C2", "property": "magnetic ground state among collinear orders", "method": {"name": "r²SCAN", "program": "The DFT code, and the DFT code for spin–orbit coupling, in r²SCAN's locally collinear form", "known_error": "On oxides and halides that come out as metals without a U in our tests, it told rightly whether a magnet has a net moment or is an antiferromagnet in 25 of 44, and gave moments to 32 of 38 that have no magnetic order. Its competing phases and elements may have used any of our builds. Put on one zero, their energies agreed within 0.13 meV per atom in nine of ten, but about one magnetic run in fifty ended in another state."}, "notes": ["The moments are spins alone, and a site's is that within a sphere whose radius is about 0.4 of its atom's shortest bond. That holds only a third to three quarters of a 4d or 5d ion's spin.", "A label such as Ir2 counts that element's sites, in the structure's order.", "The values with spin–orbit coupling rest on a further run, with no atom moved and the spins started along c. All the others leave it out.", "Without a U, r²SCAN can turn an insulating oxide or halide with moments into a metal.", "The magnetic orders were compared without spin–orbit coupling, which is strong on Ir, and can change which is lowest.", "r²SCAN can give a metal moments that are too large, or that the real one lacks, and can choose the wrong order."], "caution": "Some of these results are doubtful; see the notes after them.", "values": {"magnetic_order": "antiferromagnetic", "net_moment_μB_per_formula_unit": 0.0, "site_moments_μB": {"Rh": [0.19, -0.19], "Ir2": [0.37, -0.37], "Ir1": [0.25, -0.25], "O3": [0.05, -0.05], "O1": [0.06, -0.06], "O4": [0.04, -0.04], "O5": [0.14, -0.14]}, "with_spin_orbit": {"sizes_of_spin_moments_μB": {"Rh": 0.24, "Ir": {"from": 0.17, "to": 0.32}}, "net_spin_moment_μB_per_formula_unit": 0.4}, "without_it_on_the_same_k_points": {"sizes_of_spin_moments_μB": {"Rh": 0.21, "Ir": {"from": 0.27, "to": 0.38}}, "net_spin_moment_μB_per_formula_unit": 0.0}, "list_of_orders": [{"order": "spins opposed in 2/3 of the Ir–Ir pairs at 3.55 Å (no moment on Rh)", "energy_meV_per_magnetic_atom": -6.2}, {"order": "the ground state's order (spins opposed in 2/3 of the Ir–Rh pairs at 3.48 Å and 2/3 of the Ir–Ir pairs at 3.55 Å)", "energy_meV_per_magnetic_atom": -2.6}, {"order": "no moments", "energy_meV_per_magnetic_atom": 0}]}, "structure": {"cell": {"a": 12.067, "b": 7.084, "c": 7.025, "beta": 124.74}, "sites": [["Ba", "4c", 0.1166, 0, 0.3693], ["Rh", "2a", 0, 0.4435, 0], ["Ir", "2b", 0, 0.4495, 0.5], ["Ir", "4c", 0.2478, 0.6932, 0.0003], ["O", "4c", 0.0868, 0.4311, 0.3472], ["O", "4c", 0.1048, 0.6653, 0.6817], ["O", "4c", 0.1085, 0.224, 0.678], ["O", "4c", 0.1338, 0.246, 0.0939], ["O", "4c", 0.1381, 0.6363, 0.1082], ["O", "4c", 0.1787, 0.9441, 0.973]], "relaxed_in": "r²SCAN", "starting_structure": "a calculated one from the Alexandria database"}, "ground_state": {"method": "r²SCAN", "program": "The DFT code, and the DFT code for spin–orbit coupling, in r²SCAN's locally collinear form", "energy_above_hull_meV_per_atom": 60}, "notes_on_the_results": {"notes": ["By their coarse meshes of k-points, the list's energies can be several meV off.", "The crystal's relaxation began in space group R-3m with 18 atoms in the primitive cell, and didn't keep that symmetry.", "Spins are parallel out to 3.47 Å, and opposed in all of the Ir1–Ir2 pairs at 3.51 Å and in all of the Ir1–Rh pairs at 3.51 Å. The spins form (011) layers 1.1 Å apart, two up and two down.", "This is the lowest state found from eight collinear starts. The list's distances and energies, per Rh or Ir atom, are from rougher runs with fewer k-points, on the structure to which parallel spins first relaxed. With the two compared states relaxed and with the full k-points, this state lies 5.4 meV per Rh or Ir atom below the state without moments. The order that is lowest in the list has no final run to set against this one, so the pattern of the opposed spins is in doubt.", "The state without moments gains 18.2 meV per Rh or Ir atom by a distortion that changes the crystal's symmetry, to which an opposed order led, and the comparison allows for that.", "Its states at the Fermi level have no value with spin–orbit coupling, since the ground state and the further runs with it and without it don't all have the same net moment, which may or may not be the coupling's doing.", "With the coupling, single spins ended up to 110° from their starting order and axis, so its changes include that.", "With spin–orbit coupling, Ir's spin density can point many ways within each atom, and r²SCAN has no unique form for that. The run with it takes the locally collinear form, which follows the spin's direction at each point. The gap and Ir's spin can depend strongly on that choice, and on the code. The projected form, which is the DFT code's default and takes only the spin along one axis, tends to give narrower gaps, and the multicollinear form wider ones. None is known to be the most accurate.", "The integral of the spin density's size, whatever its direction, is 2.29 μB per formula unit with the coupling and 2.61 without it."]}}